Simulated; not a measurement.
{"formula": "RuPt5", "space_group": "P4/mmm", "property": "plasma frequency and Fermi velocity", "method": {"name": "r²SCAN", "program": "The DFT code and BoltzTraP2 26.3.1", "known_error": "In our tests on 28 metals, its plasma frequencies missed the measured ones by 13% in the median and were mostly too high, most of all in the magnets Fe and FeSn, at 1.7 and 2.6 times the measured."}, "notes": ["BoltzTraP2 interpolated the bands from 1377 irreducible k-points. The sums over the Fermi surface are at 300 K, without spin–orbit coupling. The plasma frequency is Drude's, unscreened. All electrons are taken to have one mean free path λ, which isn't calculated. Correlations that make electrons heavier are left out."], "structure": {"cell": {"a": 2.754, "c": 11.849}, "sites": [["Ru", "1a", 0, 0, 0], ["Pt", "1d", 0.5, 0.5, 0.5], ["Pt", "2g", 0, 0, 0.3292], ["Pt", "2h", 0.5, 0.5, 0.1571]], "relaxed_in": "r²SCAN", "starting_structure": "a calculated one from the Alexandria database"}, "values": {"plasma_frequency_eV": 6.59, "rms_fermi_velocity_1e5_m_per_s": 4.33, "resistivity_times_mean_free_path_1e-16_ohm_m2": 5.59, "lowest_plasma_frequency_eV": 5.5, "highest_plasma_frequency_eV": 7.07, "resistivity_times_mean_free_path_along_best_axis_1e-16_ohm_m2": 4.81, "resistivity_times_mean_free_path_along_worst_axis_1e-16_ohm_m2": 8.28}, "ground_state": {"method": "r²SCAN", "program": "dft", "energy_above_hull_meV_per_atom": 6, "magnetic_order": "none"}, "notes_on_the_results": {"notes": ["The plasma frequency is 7.07 eV in the ab plane and 5.50 along c, with a root mean square of 6.59. On their own k-mesh, these sums have 1.33 states per eV and atom at the Fermi level.", "The resistivity times λ is 4.81 × 10⁻¹⁶ Ω m² in the ab plane and 8.28 along c, with a harmonic mean of 5.59."]}, "run_times": {"this_property": ["r²SCAN single point with band energies, 5 runs (6 atoms, 484 k-points): from 14 s (bands at 98 k-points) to 24 s (bands at 320 k-points) on 4 vCPUs (AMD EPYC), summing to 1.7 min.", "r²SCAN single point with band energies, 3 runs (6 atoms, 484 k-points): from 9 s (bands at 546 k-points) to 11 s (bands at 688 k-points) on 16 vCPUs (AMD EPYC), summing to 31 s.", "BoltzTraP2, band interpolation and Boltzmann transport, 4 runs (6 atoms): from 6 s (14 bands, 98 irreducible k-points) to 24 s (14 bands, 1,377 irreducible k-points) on 4 vCPUs (AMD EPYC), summing to 53 s.", "Together these used 18 vCPU-minutes."]}}